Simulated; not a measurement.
{"formula": "GaTe", "space_group": "C2/m", "property": "the gap and the moments in a hybrid functional", "method": {"name": "a hybrid functional, starting from the crystal as relaxed in r²SCAN+rVV10", "program": "dft", "settings": {"hybrid": "r2SCANh"}, "run_in": "r²SCANh", "as_run": ["The DFT code calculated the crystal as relaxed in r²SCAN+rVV10, with no atom moved, in r²SCANh, which has 10% exact exchange at every range, with the rest of exchange and correlation from r²SCAN."], "in_general": "Bands and any moments are made self-consistent in the hybrid from the ground state's magnetic order, with atoms held and without spin–orbit coupling. The less a crystal screens, the more exact exchange it needs. In our tests against 125 nonmagnetic solids' measured gaps, HSE06 was mostly nearer where PBE0 gave under 5 eV, which averaged 0.5 too wide. PBE0 was nearer above. Beyond 6.5 eV both fell short. The DFT code gives the levels and the moments, and our own scripts find the band edges among them.", "caveats": ["Spin–orbit coupling, which is left out, may narrow this gap. In our tests on 257 tellurides, pooled over methods from PBE and r²SCAN to hybrids and G₀W₀, it took 0.2 eV off the gap in the median, and up to 0.6."]}, "notes": ["The DFT code calculated the crystal as relaxed in r²SCAN+rVV10, with no atom moved, in r²SCANh, which has 10% exact exchange at every range, with the rest of exchange and correlation from r²SCAN."], "values": {"band_gap_by_r²SCANh_in_eV": 1.78}, "structure": {"cell": {"a": 17.595, "b": 4.084, "c": 10.542, "beta": 105.27}, "sites": [["Ga", "4i", 0.0629, 0, 0.0825], ["Ga", "4i", 0.2604, 0, 0.6987], ["Ga", "4i", 0.3623, 0, 0.5829], ["Te", "4i", 0.0409, 0, 0.3254], ["Te", "4i", 0.3395, 0, 0.3248], ["Te", "4i", 0.345, 0, 0.9481]], "relaxed_in": "r²SCAN+rVV10", "starting_structure": "a measured one from the Crystallography Open Database"}, "notes_on_the_results": {"notes": ["Band gap (r²SCANh): 1.78 eV, indirect, from the zone-boundary point k = (1, 0, −0.5) to a point near k = (0.95, 0, −0.29). At their nearest, the two edges' k-points lie 0.12 Å⁻¹ apart. The least direct gap is 1.81 eV, at a point near k = (1, 0, −0.37). Spin–orbit coupling, which is left out, may narrow this gap. In our tests on 257 tellurides, pooled over methods from PBE and r²SCAN to hybrids and G₀W₀, it took 0.2 eV off the gap in the median, and up to 0.6. r²SCAN+rVV10's own gap is 1.31 eV, and its least direct gap is 1.33 eV. Here k is in the reciprocal axes of the conventional cell."]}, "run_times": {"this_calculation": ["r²SCANh single point with band energies (12 atoms, 60 k-points, bands at 6 k-points): 92 s on 32 vCPUs (AMD EPYC)."]}}